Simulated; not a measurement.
{"formula": "NaBeBO3", "space_group": "P-1", "property": "refractive index and optical absorption", "method": {"name": "r²SCAN by independent particles, moved to HSE06's gap, without excitons, local fields, phonons or spin–orbit coupling", "program": "dft", "known_error": "In our tests on 54 crystals with direct gaps over 1.2 eV, it missed the refractive index measured below the gap by 3% on average, while Abbe numbers were about a quarter too high, and absorption near the edge was often only half the measured."}, "notes": ["The onsets share the error of HSE06's gap. In our tests on 19 crystals other than halides to which it gave over 6 eV, HSE06 missed the measured gap, mostly an edge of absorption, by 0.65 eV on average, and was usually too narrow.", "The remaining notes are on the crystal's structure and ground state.", "The gap in r²SCAN is typically 20 to 30% too narrow, by our tests."], "values": {"refractive_index_at_long_wavelengths": 1.55, "electronic_permittivity": 2.41, "refractive_index_at_589_nm": 1.56, "refractive_index_at_589_nm_by_polarisation": {"at 25° from c": 1.52, "at 30° from a": 1.58, "at 38° from b": 1.58}, "birefringence_at_long_wavelengths": 0.056, "birefringence_at_589_nm": 0.058, "abbe_number": 81, "onset_of_direct_absorption_at_1_per_μm_eV": 7.82, "onset_above_band_gap_eV": 1.17, "onset_of_direct_absorption_at_10_per_μm_eV": 8.74, "direct_absorption_at_589_nm_per_μm": 0, "efficiency_of_an_ideal_solar_cell_0.5_μm_thick_by_direct_absorption_percent": 0.0}, "structure": {"cell": {"a": 4.684, "b": 4.795, "c": 6.126, "alpha": 95.76, "beta": 99.69, "gamma": 118.33}, "sites": [["Na", "2i", 0.1912, 0.3957, 0.1334], ["Be", "2i", 0.009, 0.1762, 0.6474], ["B", "2i", 0.3957, 0.8435, 0.7257], ["O", "2i", 0.1529, 0.9164, 0.6295], ["O", "2i", 0.2719, 0.9259, 0.2093], ["O", "2i", 0.2928, 0.5368, 0.7587]], "relaxed_in": "r²SCAN", "starting_structure": "a calculated one from the Alexandria database"}, "ground_state": {"method": "r²SCAN", "program": "dft", "energy_above_hull_meV_per_atom": 31, "magnetic_order": "none"}, "notes_on_the_results": {"notes": ["Every transition is moved up by 1.21 eV, which makes the least direct gap 6.73 eV, as in HSE06. The band gap in HSE06 is 6.65 eV, and without phonons nothing is absorbed between the two.", "The transition across r²SCAN's least direct gap, at Γ, is forbidden or nearly so: its Kane energy 2|p|²/m is under 0.01 eV. The first transition at that point whose mean Kane energy is 1 eV or more lies 1.06 eV higher.", "Direct absorption that is under 1 per μm, but can still matter in a thick piece, begins at the least direct gap of 6.73 eV.", "Some polarisation reaches 1 per μm at 7.76 eV, and at 8.42 eV all of them do, a spread of 0.66 eV. The first polarisation lies at 27° from b and the last at 30° from c, 87° apart.", "Up to 14 eV, the mean ε₂, smoothed by 0.1 eV, has peaks of 2.7 at 10.2 eV and 2.6 at 11.4 eV."]}, "run_times": {"this_property": ["HSE06 single point with band energies (12 atoms, 48 k-points, bands at 4 k-points): 11 s on 16 vCPUs (Intel Xeon).", "r²SCAN single point with independent-particle optics (12 atoms, 144 k-points, 72-point k-mesh for the optics, 64 bands, k·p interpolation between the k-points): 53 s on 4 vCPUs (Intel Xeon).", "r²SCAN single point with independent-particle optics (12 atoms, 144 k-points, 1 k-point for the optics, 22 empty bands): 25 s on 4 vCPUs (Intel Xeon).", "Together these used 8.1 vCPU-minutes."]}}